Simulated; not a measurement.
{"formula": "Mg4AgAu3", "space_group": "R-3m", "property": "relaxed structure and formation energy", "method": {"name": "r²SCAN", "program": "dft", "known_error": "On alloys and other crystals with few anions or none in our tests, it missed measured formation enthalpies by 0.05 eV per atom and volumes by 1.5% on average. Its competing phases and elements may have used any of our builds. Put on one zero, their energies agreed within 0.13 meV per atom in nine of ten, but about one magnetic run in fifty ended in another state."}, "notes": ["A learned potential took the relaxation's first steps, and DFT finished it. No distortion of lower symmetry was looked for, except any that an order of spins or orbitals brings, so the crystal may be unstable against one.", "The values with spin–orbit coupling rest on a further run, with no atom moved. All the others leave it out.", "The hull is built from a list of measured and predicted phases of these elements, in the same method. Most of those were relaxed by a learned potential and then loosely by DFT, which in a few left the potential's cell as it was.", "In our tests the cohesive energies of 22 transition metals missed by 0.4 eV per atom on average, and a compound carries its elements' errors in proportion.", "The states at the Fermi level are averaged over about 0.1 eV.", "A label such as Mg1 counts that element's sites, in the structure's order.", "The formation energy is relative to hcp Mg, fcc Ag and fcc Au.", "Our list of phases has no other structure of this formula, so none was compared."], "structure": {"cell": {"a": 4.632, "c": 22.748}, "sites": [["Mg", "6c", 0, 0, 0.1271], ["Mg", "6c", 0, 0, 0.3771], ["Ag", "3a", 0, 0, 0], ["Au", "3b", 0, 0, 0.5], ["Au", "6c", 0, 0, 0.2537]], "relaxed_in": "r²SCAN", "before_relaxation": {"source": "a calculated one from the Alexandria database", "space_group": "R-3m", "cell": {"a": 4.669, "c": 23.034}, "sites": [["Mg", "6c", 0, 0, 0.1271], ["Mg", "6c", 0, 0, 0.3769], ["Ag", "3a", 0, 0, 0], ["Au", "3b", 0, 0, 0.5], ["Au", "6c", 0, 0, 0.2535]]}}, "values": {"formation_energy_eV_per_atom": -0.522, "energy_above_hull_meV_per_atom": 1, "cohesive_energy_eV_per_atom": 3.02, "band_gap_eV": 0.0, "states_at_fermi_level_per_eV_per_atom": 0.28, "unenhanced_sommerfeld_coefficient_mJ_per_K2_per_mol_of_atoms": 0.66, "density_g_per_cm3": 9.38, "volume_Å3_per_atom": 17.61, "magnetic_order": "none", "formation_energy_with_spin_orbit_eV_per_atom": -0.53, "band_gap_with_spin_orbit_eV": 0.0, "states_at_fermi_level_with_spin_orbit_per_eV_per_atom": 0.28, "dimensions_of_bonding": 3, "is_polar": false, "nearest_neighbours_Å": {"Mg–Au": 2.8, "Mg–Ag": 2.85}, "neighbours": {"Mg1": "7 Au (3 at 2.82 and 4 at 2.88 Å), 1 Ag at 2.89 Å and 6 Mg (3 at 3.22 and 3 at 3.28 Å)", "Mg2": "5 Au (4 at 2.80 and 1 at 2.81 Å), 3 Ag at 2.85 Å and 6 Mg (3 at 3.28 and 3 at 3.33 Å)", "Ag": "8 Mg (6 at 2.85 and 2 at 2.89 Å) and 6 Au at 3.23 Å", "Au1": "8 Mg (2 at 2.80 and 6 at 2.82 Å) and 6 Au at 3.33 Å", "Au2": "8 Mg (3 at 2.80, 1 at 2.81 and 4 at 2.88 Å), 3 Ag at 3.23 Å and 3 Au at 3.33 Å"}, "lowest_mixture_of_other_formulas": [{"formula": "Mg3AgAu2", "space_group": "P-3m1", "share_of_atoms": 0.75, "formation_energy_eV_per_atom": -0.493, "structure_is_from": "Alexandria"}, {"formula": "MgAu", "space_group": "Pm-3m", "share_of_atoms": 0.25, "formation_energy_eV_per_atom": -0.61, "structure_is_from": "the Materials Project"}], "energy_above_that_mixture_meV_per_atom": 1}, "notes_on_the_results": {"notes": ["The relaxed crystal is itself among the listed phases, one from Alexandria.", "No lower state came from starting with parallel spins."]}, "run_times": {"relaxation_and_ground_state": ["The learned potential PET-MAD, first guess at the structure, which DFT may not use (8 atoms): 17 s on 4 vCPUs (AMD EPYC).", "r²SCAN single point, 5 runs (8 atoms): from 8 s (64 k-points, spin-polarised) to 18 s (784 k-points) on 4 vCPUs, summing to 56 s.", "r²SCAN relaxation (8 atoms, 256 k-points, 4 steps): 16 s on 4 vCPUs (AMD EPYC).", "r²SCAN single point with band energies (8 atoms, 392 k-points, bands at 154 k-points): 22 s on 4 vCPUs (AMD EPYC).", "r²SCAN single point with density of states (8 atoms, 196 k-points, 1,568-point k-mesh for the density of states): 13 s on 4 vCPUs (AMD EPYC).", "r²SCAN+SOC single point with density of states (8 atoms, 196 k-points, 1,568-point k-mesh for the density of states): 20 s on 16 vCPUs (AMD EPYC).", "Together these used 14 vCPU-minutes."]}}